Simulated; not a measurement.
{"formula": "Sr2Ni4AlGe3", "space_group": "P-4m2", "property": "orbital make-up of the electronic states", "method": {"name": "r²SCAN, with Löwdin's projections of the states", "program": "our DFT code", "known_error": "In our tests on 61 crystals, our DFT code and VASP agreed within 0.05 eV on a centre and 1 point on a share nine times in ten, but another choice of orbitals often changes a share by 10 to 60% of itself, and typically moves a centre by 0.1 eV, or by 0.3 for an early metal's d and 0.7 for a metal's p."}, "notes": ["Our DFT code projects the states on free atoms' orbitals, made orthogonal by Löwdin's method, and our own script averages over energy, so counts and shares are approximate.", "A shell's centre is the mean energy of the middle 80% of its filled states, over all its element's atoms, and its marks are the means around their 10% and 90% points. Its count includes its share of the bonds, so a formally empty shell has one too.", "Energies are from the Fermi level, and states are counted down to −12 eV, or −17 for Al 3p, Ge 4s and Ge 4p. A shell may have gaps between its marks, so its centre is a mean and needn't be a level. Weight in a distant band can pull a mark far out, and the centre too.", "Densities of states are of both spins, and are converged to about 5%, except beside narrow peaks and in dips. Those at the Fermi level are averaged over about 0.1 eV, so beside a steep edge they take in its tail.", "The rest of the states lies in shells that aren't named, such as most elements' outer s, or in no orbital, as between the atoms. Most metals' empty p shells aren't projected on, so their neighbours' counts and shares take in part of that weight.", "The empty d shell of Sr is projected on for the shares, and not for the counts.", "The d shell of Sr is wide enough to take in part of the neighbours' states, so its weight at the Fermi level can be too high."], "values": {"filled_shells": {"Ni 3d": {"electrons_per_atom": 8.9, "centre_eV": -1.88, "lower_mark_eV": -3.1, "upper_mark_eV": -0.9}, "Al 3p": {"electrons_per_atom": 2.3, "centre_eV": -3.05, "lower_mark_eV": -8.4, "upper_mark_eV": -0.3}, "Ge 4s": {"electrons_per_atom": 1.5, "centre_eV": -8.83, "lower_mark_eV": -10.0, "upper_mark_eV": -4.4}, "Ge 4p": {"electrons_per_atom": 3.3, "centre_eV": -3.02, "lower_mark_eV": -5.1, "upper_mark_eV": -0.6}}, "states_at_the_fermi_level_per_eV_per_atom": 0.65, "mean_states_per_eV_per_atom_in_ranges_from_the_fermi_level": {"−1.5 to 0 eV": 0.83, "−0.3 to 0 eV": 0.76, "0 to 0.3 eV": 0.56, "0 to 1.5 eV": 0.42}, "shares_at_the_fermi_level_percent": {"Ni 3d": 43, "Ge 4p": 24, "Sr 4d": 15, "Al 3p": 8, "Ge 4s": 2, "the rest": 7}, "states_at_the_fermi_level_per_eV_per_atom_of_its_element": {"Sr 4d": 0.5, "Ni 3d": 0.7, "Al 3p": 0.56, "Ge 4s": 0.038, "Ge 4p": 0.53}}, "structure": {"cell": {"a": 4.154, "c": 10.017}, "sites": [["Sr", "2g", 0, 0.5, 0.246], ["Ni", "1a", 0, 0, 0], ["Ni", "1b", 0.5, 0.5, 0], ["Ni", "2g", 0, 0.5, 0.629], ["Al", "1c", 0.5, 0.5, 0.5], ["Ge", "1d", 0, 0, 0.5], ["Ge", "2g", 0, 0.5, 0.8808]], "relaxed_in": "r²SCAN", "starting_structure": "a calculated one from the Alexandria database"}, "ground_state": {"method": "r²SCAN", "program": "our DFT code", "energy_above_hull_meV_per_atom": 91, "magnetic_order": "none"}, "notes_on_the_results": {"notes": ["Within 1.5 eV of the Fermi level the density of states, per eV and atom and averaged over about 0.1 eV, is highest (2.47) at the lower end of that range. Within 1.5 eV of the Fermi level it is lowest (0.32) at +1.35 eV."]}, "run_times": {"this_property": ["Our DFT code, r²SCAN single point with density of states, 2 runs (10 atoms, 324 k-points, 1,792-point k-mesh for the density of states): 35 s each on 16 vCPUs (AMD EPYC).", "Of these, the runs added for the analysis of the shells (methods run: r²SCAN) used 9.3 vCPU-minutes.", "Of these, the runs added for the analysis of the Fermi level (methods run: r²SCAN) used 9.3 vCPU-minutes.", "A calculation may also rest on runs that weren't added for it."]}}